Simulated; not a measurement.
{"formula": "KYbW2O8", "space_group": "P-1", "property": "the optical frequencies, with the atoms that move in each", "method": {"name": "lattice dynamics at Γ, starting from the crystal as relaxed in PBE", "program": "our DFT code", "run_in": "PBE", "as_run": ["Our DFT code calculated the vibrations at Γ by perturbation theory in PBE, for the relaxed crystal, in its magnetic order."], "in_general": "The harmonic frequencies at the zone centre of the primitive cell are calculated in the ground state's own method and magnetic order, for a metal or an insulator. They leave out the longitudinal shift, anharmonicity and the rest of the zone, so they can't show that a crystal is stable. Against 15 or more crystals' measurements, r²SCAN's and HSE06's highest frequency was typically 2 or 3% off, more if soft. Our DFT code gives the force constants, or VASP the forces on displaced atoms, from which our own scripts take them. The scripts impose the crystal's symmetry and the acoustic sum rule, and find the modes.", "caveats": ["The ground state's runs didn't search the filling of the open d or f shell, so a state of lower energy, perhaps with a gap, may have been missed."]}, "notes": ["Our DFT code calculated the vibrations at Γ by perturbation theory in PBE, for the relaxed crystal, in its magnetic order."], "values": {"lowest_optical_vibration_at_Γ_in_cm⁻¹": 64, "highest_vibration_at_Γ_without_the_longitudinal_shift_in_cm⁻¹": 899}, "structure": {"cell": {"a": 7.405, "b": 7.595, "c": 7.727, "alpha": 61.36, "beta": 87.5, "gamma": 61.66}, "sites": [["K", "2i", 0.2072, 0.2467, 0.299], ["Yb", "2i", 0.2506, 0.7346, 0.2958], ["W", "2i", 0.2949, 0.2317, 0.8106], ["W", "2i", 0.3001, 0.7345, 0.8077], ["O", "2i", 0.032, 0.3118, 0.7212], ["O", "2i", 0.0412, 0.8927, 0.8419], ["O", "2i", 0.2296, 0.4435, 0.8827], ["O", "2i", 0.2382, 0.7944, 0.5545], ["O", "2i", 0.3686, 0.9678, 0.0848], ["O", "2i", 0.3787, 0.3712, 0.5776], ["O", "2i", 0.3802, 0.9444, 0.7429], ["O", "2i", 0.4007, 0.5448, 0.1202]], "relaxed_in": "PBE", "starting_structure": "a calculated one from the Materials Project"}, "notes_on_the_results": {"notes": ["Optical vibrations at Γ in cm⁻¹, each with the element that has the largest share of its kinetic energy: 64 (47% W), 80 (76% W), 87 (57% Yb), 92 (71% K), 96 (52% W), 96 (43% K), 99 (35% W), 105 (57% Yb), 107 (37% K), 108 (64% K), 113 (46% K), 120 (53% K), 125 (50% W), 127 (33% Yb), 141 (61% K), 141 (43% K), 144 (54% O), 152 (84% O), 160 (60% W), 170 (43% W), 174 (46% O), 185 (68% O), 193 (58% O), 196 (49% W), 202 (90% O), 217 (85% O), 223 (97% O), 237 (61% O), 253 (82% O), 255 (88% O), 265 (93% O), 271 (96% O), 278 (96% O), 285 (97% O), 294 (96% O), 300 (88% O), 301 (95% O), 320 (96% O), 324 (94% O), 328 (91% O), 337 (84% O), 353 (94% O), 356 (94% O), 371 (92% O), 381 (89% O), 391 (95% O), 396 (97% O), 403 (92% O), 414 (92% O), 416 (98% O), 427 (99% O), 490 (100% O), 494 (100% O), 511 (94% O), 557 (91% O), 573 (98% O), 652 (97% O), 697 (94% O), 700 (95% O), 716 (94% O), 720 (95% O), 745 (93% O), 763 (92% O), 774 (91% O), 782 (91% O), 845 (99% O), 863 (97% O), 889 (98% O), 899 (97% O).", "Each element's frequency in cm⁻¹, if one of its atoms moved in every primitive cell, all in step, with the other atoms held, as a root mean square over sites and directions: K 118, Yb 127, W 252 and O 491. The root mean square of all the frequencies at Γ, with the three acoustic ones as zero, is 417 cm⁻¹."]}, "run_times": {"this_calculation": ["Our DFT code, PBE DFPT Γ-point phonons with their ground state (24 atoms, 294 k-points, spin-polarised): 16 h on 16 vCPUs (Intel Xeon)."]}}